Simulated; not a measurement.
{"formula": "Cs5IrO6", "space_group": "C2/m", "property": "band gap", "method": {"name": "HSE06, without phonons or spin–orbit coupling", "program": "dft", "known_error": "In our one test on a magnet of a 4d or 5d metal HSE06's gap was about 2 eV wider than the measured one, and in 44 magnetic insulators of 3d metals it missed by 0.7 eV on average."}, "notes": ["The least direct gap is taken within one spin.", "HSE06 with spin–orbit coupling isn't set up here for magnets.", "Spin–orbit coupling, which is left out, may change this gap.", "An atomic sphere holds only a third to three quarters of a 4d or 5d ion's spin.", "Coordinates of k are in the reciprocal axes of the conventional cell.", "The remaining notes are on the crystal's structure and ground state.", "Without a U, r²SCAN can turn an insulating oxide or halide with moments into a metal.", "The magnetic orders were compared without spin–orbit coupling, which is strong on Ir, and can change which is lowest.", "r²SCAN can give a metal moments that are too large, or that the real one lacks, and can choose the wrong order."], "caution": "Some of these results are doubtful; see the notes after them.", "values": {"band_gap_eV": 0.94, "gap_type": "indirect", "valence_top_at": "Γ", "conduction_bottom_at": "zone-boundary point k = (0, 1, 0)", "least_direct_gap_eV": 1.03, "least_direct_gap_at": "Γ", "band_gap_with_spin_orbit_eV": null, "sizes_of_the_largest_moments_within_atomic_spheres_μB": {"Ir": 0.79, "O": 0.23}}, "structure": {"cell": {"a": 6.99, "b": 12.01, "c": 6.738, "beta": 111.21}, "sites": [["Cs", "2a", 0, 0, 0], ["Cs", "4g", 0, 0.3371, 0], ["Cs", "4h", 0, 0.1684, 0.5], ["Ir", "2d", 0, 0.5, 0.5], ["O", "4i", 0.3343, 0, 0.6794], ["O", "8j", 0.1731, 0.3876, 0.6772]], "relaxed_in": "r²SCAN", "starting_structure": "a calculated one from the Alexandria database"}, "ground_state": {"method": "r²SCAN", "program": "dft", "energy_above_hull_meV_per_atom": 17, "band_gap_eV": 0.0, "band_gap_with_spin_orbit_eV": 0.0, "magnetic_order": "ferromagnetic", "kind_of_order_is_decided_in_this_method": false}, "notes_on_the_results": {"notes": ["Both edges belong to the majority spin.", "HSE06 can hold up moments and open a false gap in a compound of a 4d or 5d metal that is really a metal, as many ruthenates and molybdates are.", "The structure was relaxed as a metal's, since r²SCAN leaves it no gap.", "The remaining notes are on the crystal's structure and ground state.", "The magnetic order is undecided, since the lowest states are too close to rank with confidence."]}, "run_times": {"this_property": ["HSE06 single point with band energies, 2 runs (12 atoms, 4×4×4 k-mesh, spin-polarised): 73 s (bands at 8 k-points) and 1.9 min (bands at 5 k-points) on 16 vCPUs (Intel Xeon).", "HSE06 single point with band energies (12 atoms, 4×4×4 k-mesh, bands at 8 k-points, spin-polarised): 53 s on 32 vCPUs (Intel Xeon).", "PBEsol+U single point, 6 runs (12 atoms, 12 k-points, spin-polarised): 8 to 11 s each on 4 vCPUs (Intel Xeon), summing to 56 s.", "PBEsol+U search for the lowest filling of the orbitals (12 atoms, 12 k-points, spin-polarised, light settings): 72 s on 4 vCPUs (Intel Xeon).", "Together these used 87 vCPU-minutes."]}}